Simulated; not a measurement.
{"material": "amorphous La₀.₈Al₀.₂O₀.₉₁N₀.₃₉ on monolayer WS₂", "family": "amorphous insulators on monolayer channels", "design": {"channel": "WS2", "host": "La", "guest": "Al", "share": 0.2, "nitrogen": 0.3}, "what": "one periodic stack of amorphous La₀.₈Al₀.₂O₀.₉₁N₀.₃₉ and monolayer WS₂, with two interfaces", "formula": "Al9La36W12H8N19O43S24", "method": "A stack is periodic, with one perfect trigonal prismatic sheet of 12 formula units between the two faces of a film of the insulator. The film was melted and quenched alone by the learned potential PET-MAD, with every mass set to 25 u, and four hydrogens on each face, which extra anions balance (two H₂O in an oxide). Restraints kept it within 21 Å, the anions apart, and each hydrogen on an anion near its face. That potential, with D3's dispersion, laid the sheet on the film and set the stack's height. Then r²SCAN+rVV10 relaxed its atoms for up to about eight steps at Γ, and r²SCAN at one other k-point lined up the sheet and the film's middle by the potentials at their atoms. The insulator's edges are medians over 6 cells of the glass alone, which PET-MAD quenched and r²SCAN relaxed. They are from PBE0 with 1/ε∞ of exact exchange, in one snapshot of PET-MAD's zero-point and 300 K vibrations. The sheet is cut from the 2H crystal, as r²SCAN+rVV10 relaxes that. Its edges are the free sheet's in HSE06, each moved as spin–orbit coupling moves r²SCAN's. The code is our DFT code, but for the crystal, the spin–orbit shifts and the glass's ε∞, which are VASP's.", "check_against_measurements": {"summary": "This method failed its check, against 20 barriers for holes by photoemission on MoS₂ and WS₂ of one or more layers. A change of insulator was 1.31 eV off (root mean square), where 0.5 was allowed and predicting no change gives 1.28. The values were 1.0 eV off, and the worst, one each of TiO₂ and ZnO, 2.5 eV. Three changes of channel on silica were 0.95 eV off, against 0.57. Six conduction edges by internal photoemission were from 0.4 eV too low to 1.4 eV too high. These figures are from before hydrogen was tethered to the anions in the melt. The channel's gap, which the barrier for electrons subtracts, is unchecked, as are the density, the permittivity and the bonds.", "properties": {}}, "caveats": ["The barriers rest on the dipoles of the film's faces, which the potential and the assumed amount of hydrogen set, and the standard errors leave that out. The potential feels no long-range field, and nothing keeps a film unpolarised. So a stack's barriers are for the film's middle, between faces whose own can differ by 2 eV. An insulator that is grown on a sheet may meet it quite differently, and its screening of the sheet's gap isn't included.", "A stack has a gap if r²SCAN gives it over 0.3 eV at its one k-point. The others are averaged in, and the mean is unsound if they are the majority.", "By our own rule, a cell is partly crystallised if its cations' strongest Bragg peak is over half a perfect crystal's. Glassy ones have 0.15 to 0.4 of it, and some lie between.", "The hybrid's gaps of these glasses can miss those of real films by about 2 eV either way. Silica's is 9.9 eV against a measured 8.9 (Afanas'ev and Stesmans, 2000).", "The quick quench leaves defects in some films, such as molecules of water, or silicon with under four anions."], "this_stack": {"electron_barrier_ev": null, "hole_barrier_ev": null, "r2scan_gap_at_one_k_point_ev": 0.023}, "mean_of_all_stacks": {"electron_barrier_ev": null, "hole_barrier_ev": null, "percent_with_a_gap": 6.25}, "partly_crystallised": false, "strongest_bragg_peak_of_the_cations": 0.222, "closest_pair_across_without_hydrogen": {"atoms": "S–O", "angstrom": 2.97}, "hydrogens_on_no_anion": 0, "oxygens_with_two_or_more_hydrogens": 0, "quench_ps": 15.6, "structure_from_learned_potential": {"lattice_angstrom": [[10.97, 0.0, 0.0], [-5.485, 9.5, 0.0], [0.0, 0.0, 24.719]], "sites_fractional": [["W", 0.15, 0.6537, 0.0615], ["S", 0.8158, 0.3199, 0.9975], ["S", 0.8168, 0.3184, 0.1239], ["W", 0.3155, 0.9877, 0.0611], ["S", 0.9834, 0.6533, 0.9991], ["S", 0.9828, 0.6535, 0.1249], ["W", 0.1506, 0.1534, 0.0604], ["S", 0.8166, 0.8181, 0.997], ["S", 0.8165, 0.8222, 0.1239], ["W", 0.3158, 0.486, 0.0609], ["S", 0.9846, 0.154, 0.9961], ["S", 0.9837, 0.1534, 0.1221], ["W", 0.4823, 0.8196, 0.0599], ["S", 0.1507, 0.4885, 0.9974], ["S", 0.1488, 0.4853, 0.1238], ["W", 0.4835, 0.3206, 0.0613], ["S", 0.1493, 0.986, 0.9976], ["S", 0.1493, 0.9876, 0.1245], ["W", 0.6513, 0.6531, 0.0614], ["S", 0.3175, 0.3207, 0.9976], ["S", 0.3164, 0.3209, 0.1244], ["W", 0.8178, 0.9866, 0.0591], ["S", 0.4846, 0.6516, 0.9984], ["S", 0.4834, 0.6543, 0.1235], ["W", 0.6497, 0.1535, 0.0599], ["S", 0.3146, 0.8212, 0.9986], ["S", 0.3184, 0.8228, 0.1236], ["W", 0.816, 0.4857, 0.0615], ["S", 0.482, 0.1534, 0.9974], ["S", 0.4834, 0.1535, 0.124], ["W", 0.9834, 0.8208, 0.0615], ["S", 0.6506, 0.4863, 0.998], ["S", 0.6505, 0.4869, 0.1249], ["W", 0.9831, 0.3199, 0.06], ["S", 0.6489, 0.9859, 0.9961], ["S", 0.65, 0.9853, 0.1212], ["O", 0.8457, 0.6026, 0.7957], ["Al", 0.004, 0.9138, 0.6711], ["La", 0.4479, 0.5934, 0.2561], ["La", 0.7519, 0.5209, 0.2741], ["La", 0.5446, 0.0909, 0.4935], ["O", 0.0034, 0.682, 0.413], ["N", 0.0477, 0.5325, 0.6542], ["O", 0.9084, 0.4807, 0.885], ["N", 0.7442, 0.167, 0.4409], ["O", 0.6682, 0.3535, 0.5976], ["N", 0.9486, 0.9458, 0.598], ["La", 0.7794, 0.8817, 0.2909], ["La", 0.5055, 0.7551, 0.5396], ["N", 0.0676, 0.0829, 0.712], ["O", 0.3757, 0.98, 0.2982], ["O", 0.1624, 0.0354, 0.3695], ["La", 0.2662, 0.5826, 0.8068], ["O", 0.7595, 0.2115, 0.7193], ["N", 0.9759, 0.9218, 0.466], ["O", 0.3467, 0.665, 0.6121], ["O", 0.5611, 0.4542, 0.7241], ["Al", 0.1564, 0.5766, 0.2883], ["La", 0.4588, 0.8369, 0.3614], ["La", 0.8894, 0.0978, 0.4917], ["La", 0.5385, 0.0217, 0.2342], ["O", 0.5482, 0.8389, 0.266], ["Al", 0.8189, 0.1647, 0.3763], ["La", 0.1632, 0.4392, 0.4071], ["N", 0.2283, 0.6689, 0.351], ["La", 0.1559, 0.45, 0.5502], ["O", 0.3283, 0.6183, 0.4724], ["O", 0.5653, 0.0093, 0.8135], ["O", 0.6776, 0.668, 0.2446], ["O", 0.1583, 0.9025, 0.6907], ["O", 0.2888, 0.7227, 0.7216], ["O", 0.2542, 0.461, 0.693], ["La", 0.5185, 0.1859, 0.3532], ["N", 0.5068, 0.2875, 0.4598], ["O", 0.3025, 0.3438, 0.3812], ["O", 0.6633, 0.2761, 0.2537], ["La", 0.9155, 0.5651, 0.5895], ["O", 0.9894, 0.2477, 0.6058], ["Al", 0.8844, 0.74, 0.4322], ["O", 0.3821, 0.877, 0.5325], ["O", 0.8149, 0.0829, 0.2296], ["Al", 0.7786, 0.7854, 0.6232], ["La", 0.1742, 0.1928, 0.6066], ["La", 0.8274, 0.4298, 0.4338], ["La", 0.7939, 0.2844, 0.8205], ["N", 0.6715, 0.4294, 0.357], ["La", 0.2926, 0.9219, 0.6089], ["La", 0.1184, 0.818, 0.3296], ["N", 0.3782, 0.7321, 0.8873], ["O", 0.5233, 0.6643, 0.3436], ["O", 0.1637, 0.7616, 0.8196], ["O", 0.3977, 0.971, 0.4191], ["La", 0.0068, 0.3069, 0.7043], ["O", 0.845, 0.8562, 0.8317], ["O", 0.0402, 0.9681, 0.2602], ["La", 0.4799, 0.5524, 0.6597], ["O", 0.2407, 0.3508, 0.8214], ["La", 0.1862, 0.7421, 0.4747], ["La", 0.5256, 0.8944, 0.729], ["N", 0.8668, 0.7963, 0.3618], ["La", 0.9692, 0.7324, 0.8689], ["N", 0.1299, 0.2793, 0.4864], ["Al", 0.2416, 0.0837, 0.7162], ["O", 0.7416, 0.5989, 0.4664], ["O", 0.5574, 0.2641, 0.8648], ["N", 0.0801, 0.7757, 0.5531], ["N", 0.9473, 0.1073, 0.3642], ["O", 0.0193, 0.4453, 0.7747], ["N", 0.68, 0.9894, 0.5412], ["O", 0.2196, 0.0629, 0.544], ["N", 0.6649, 0.8281, 0.668], ["O", 0.2712, 0.6695, 0.2326], ["N", 0.8684, 0.7229, 0.6726], ["La", 0.649, 0.8876, 0.8606], ["N", 0.0067, 0.4986, 0.5027], ["La", 0.2548, 0.1674, 0.4551], ["La", 0.8834, 0.3038, 0.2694], ["O", 0.4247, 0.3405, 0.2741], ["La", 0.1741, 0.2073, 0.3058], ["O", 0.858, 0.1299, 0.8453], ["N", 0.3636, 0.1452, 0.7721], ["O", 0.3723, 0.4134, 0.5824], ["O", 0.6817, 0.0953, 0.3262], ["O", 0.1482, 0.4089, 0.2848], ["N", 0.5281, 0.7142, 0.789], ["La", 0.7342, 0.7137, 0.7546], ["La", 0.4513, 0.3714, 0.8071], ["Al", 0.0365, 0.9108, 0.538], ["La", 0.347, 0.9967, 0.8435], ["O", 0.341, 0.1597, 0.6548], ["O", 0.9924, 0.5657, 0.2728], ["La", 0.5684, 0.4324, 0.5377], ["La", 0.0318, 0.6623, 0.7346], ["O", 0.6533, 0.6558, 0.5798], ["Al", 0.9813, 0.9735, 0.3911], ["La", 0.5812, 0.2573, 0.6836], ["La", 0.7534, 0.059, 0.6266], ["O", 0.9244, 0.3521, 0.3619], ["La", 0.5517, 0.5162, 0.4002], ["O", 0.1368, 0.9837, 0.8681], ["O", 0.5202, 0.0279, 0.6509], ["Al", 0.2325, 0.6025, 0.6676], ["La", 0.0496, 0.1006, 0.8219], ["H", 0.8552, 0.0836, 0.1948], ["H", 0.4561, 0.3054, 0.2445], ["H", 0.0545, 0.966, 0.2216], ["H", 0.224, 0.6396, 0.1982], ["H", 0.5869, 0.2992, 0.9011], ["H", 0.9388, 0.4565, 0.9176], ["H", 0.3026, 0.7427, 0.9071], ["H", 0.3982, 0.675, 0.9149]]}, "structure_after_r2scan": {"lattice_angstrom": [[10.97, 0.0, 0.0], [-5.485, 9.5, 0.0], [0.0, 0.0, 24.719]], "sites_fractional": [["W", 0.1502, 0.6812, 0.0606], ["S", 0.8095, 0.3437, 0.9967], ["S", 0.8132, 0.3437, 0.1237], ["W", 0.3115, 0.0122, 0.0609], ["S", 0.9796, 0.678, 0.9984], ["S", 0.9796, 0.678, 0.1239], ["W", 0.146, 0.1788, 0.0596], ["S", 0.813, 0.8439, 0.9968], ["S", 0.8137, 0.8467, 0.1237], ["W", 0.3133, 0.5125, 0.0598], ["S", 0.9807, 0.1792, 0.9953], ["S", 0.9815, 0.1809, 0.1222], ["W", 0.4746, 0.8423, 0.0599], ["S", 0.1467, 0.5131, 0.9964], ["S", 0.1444, 0.5092, 0.1225], ["W", 0.4809, 0.3469, 0.0605], ["S", 0.146, 0.0118, 0.9972], ["S", 0.146, 0.0136, 0.1244], ["W", 0.6469, 0.6776, 0.0612], ["S", 0.3142, 0.3459, 0.9963], ["S", 0.3124, 0.3458, 0.1234], ["W", 0.8159, 0.0137, 0.0592], ["S", 0.4826, 0.6787, 0.9979], ["S", 0.4791, 0.6779, 0.1242], ["W", 0.6458, 0.1793, 0.0602], ["S", 0.312, 0.8483, 0.9969], ["S", 0.3136, 0.8483, 0.1246], ["W", 0.8097, 0.5088, 0.0607], ["S", 0.4779, 0.1783, 0.9972], ["S", 0.4791, 0.1785, 0.1241], ["W", 0.9804, 0.8466, 0.0609], ["S", 0.6464, 0.5123, 0.9968], ["S", 0.6458, 0.5112, 0.1247], ["W", 0.9778, 0.3444, 0.0589], ["S", 0.6442, 0.0102, 0.9964], ["S", 0.6452, 0.01, 0.1214], ["O", 0.8386, 0.5828, 0.7961], ["Al", 0.0063, 0.9111, 0.6734], ["La", 0.427, 0.5719, 0.2588], ["La", 0.7254, 0.4737, 0.2574], ["La", 0.5648, 0.1024, 0.5036], ["O", 0.0025, 0.6981, 0.416], ["N", 0.0491, 0.5276, 0.6523], ["O", 0.9158, 0.4709, 0.8886], ["N", 0.7574, 0.1693, 0.4457], ["O", 0.6619, 0.3277, 0.583], ["N", 0.9545, 0.9412, 0.6013], ["La", 0.7762, 0.8691, 0.2945], ["La", 0.519, 0.7607, 0.5414], ["N", 0.0702, 0.0839, 0.7111], ["O", 0.3676, 0.9723, 0.3045], ["O", 0.1414, 0.0078, 0.3722], ["La", 0.2701, 0.5769, 0.8066], ["O", 0.7658, 0.2195, 0.718], ["N", 0.9777, 0.9301, 0.4716], ["O", 0.3514, 0.6672, 0.6129], ["O", 0.5614, 0.4402, 0.7219], ["Al", 0.1445, 0.5637, 0.2879], ["La", 0.4478, 0.8137, 0.3695], ["La", 0.9102, 0.1164, 0.5007], ["La", 0.5211, 0.9938, 0.2401], ["O", 0.5398, 0.8174, 0.2784], ["Al", 0.8289, 0.1587, 0.3812], ["La", 0.2024, 0.4436, 0.3982], ["N", 0.2117, 0.6608, 0.3514], ["La", 0.1763, 0.4581, 0.546], ["O", 0.3474, 0.6362, 0.4669], ["O", 0.5711, 0.0087, 0.8112], ["O", 0.6616, 0.6424, 0.2579], ["O", 0.1595, 0.899, 0.6935], ["O", 0.2885, 0.72, 0.7204], ["O", 0.2571, 0.4589, 0.6933], ["La", 0.5242, 0.1703, 0.3628], ["N", 0.5209, 0.2868, 0.4538], ["O", 0.319, 0.3087, 0.3726], ["O", 0.6602, 0.2352, 0.2421], ["La", 0.9152, 0.5555, 0.5854], ["O", 0.9968, 0.2426, 0.5957], ["Al", 0.8796, 0.7445, 0.4422], ["O", 0.3926, 0.8788, 0.535], ["O", 0.8073, 0.0559, 0.2291], ["Al", 0.785, 0.7778, 0.6243], ["La", 0.184, 0.1913, 0.6102], ["La", 0.8465, 0.4338, 0.431], ["La", 0.7968, 0.2815, 0.8177], ["N", 0.6857, 0.4151, 0.3451], ["La", 0.2931, 0.9075, 0.6119], ["La", 0.1085, 0.8028, 0.331], ["N", 0.3832, 0.7427, 0.8884], ["O", 0.4431, 0.5988, 0.3508], ["O", 0.1585, 0.7511, 0.8203], ["O", 0.4038, 0.9698, 0.4257], ["La", 0.0115, 0.3051, 0.7032], ["O", 0.8472, 0.8465, 0.8312], ["O", 0.0271, 0.9305, 0.2622], ["La", 0.4849, 0.5506, 0.66], ["O", 0.2487, 0.3521, 0.8241], ["La", 0.1988, 0.7516, 0.4736], ["La", 0.526, 0.8885, 0.7274], ["N", 0.8169, 0.7884, 0.3783], ["La", 0.9657, 0.7198, 0.868], ["N", 0.1592, 0.2927, 0.4813], ["Al", 0.2409, 0.0789, 0.7186], ["O", 0.7453, 0.5892, 0.4708], ["O", 0.5664, 0.2567, 0.8642], ["N", 0.0819, 0.7713, 0.5531], ["N", 0.9545, 0.1044, 0.3585], ["O", 0.0251, 0.4381, 0.7744], ["N", 0.6934, 0.9901, 0.5454], ["O", 0.227, 0.0614, 0.546], ["N", 0.6677, 0.8196, 0.6671], ["O", 0.2627, 0.6754, 0.2343], ["N", 0.8726, 0.7182, 0.6753], ["La", 0.6592, 0.892, 0.8579], ["N", 0.0156, 0.5051, 0.5035], ["La", 0.2629, 0.1562, 0.4524], ["La", 0.8812, 0.2766, 0.2745], ["O", 0.4142, 0.3325, 0.2528], ["La", 0.1765, 0.1821, 0.3047], ["O", 0.8653, 0.1249, 0.8422], ["N", 0.3317, 0.1287, 0.782], ["O", 0.374, 0.4142, 0.5831], ["O", 0.6869, 0.0865, 0.3318], ["O", 0.1592, 0.407, 0.2848], ["N", 0.5305, 0.7125, 0.7885], ["La", 0.7323, 0.701, 0.7555], ["La", 0.4544, 0.3595, 0.8064], ["Al", 0.0429, 0.9126, 0.5409], ["La", 0.3443, 0.9821, 0.8457], ["O", 0.3493, 0.1552, 0.6599], ["O", 0.9769, 0.5318, 0.2665], ["La", 0.5631, 0.4302, 0.5321], ["La", 0.0304, 0.6537, 0.7334], ["O", 0.6647, 0.6457, 0.5811], ["Al", 0.9672, 0.9679, 0.3957], ["La", 0.5937, 0.258, 0.6738], ["La", 0.7679, 0.0535, 0.63], ["O", 0.9396, 0.3453, 0.365], ["La", 0.5826, 0.5187, 0.3906], ["O", 0.1348, 0.9677, 0.8761], ["O", 0.5282, 0.0251, 0.649], ["Al", 0.2337, 0.5982, 0.6669], ["La", 0.0633, 0.0961, 0.8226], ["H", 0.842, 0.047, 0.1944], ["H", 0.4164, 0.2819, 0.2212], ["H", 0.0371, 0.9198, 0.224], ["H", 0.207, 0.653, 0.2018], ["H", 0.6015, 0.2994, 0.8991], ["H", 0.9772, 0.4538, 0.9113], ["H", 0.2993, 0.7384, 0.908], ["H", 0.4031, 0.6778, 0.9118]]}, "definitions": "The barrier for holes is the channel's valence edge less the insulator's, and that for electrons is the insulator's conduction edge less the channel's. By our own rule, the glass's valence edge passes over one filled level for every 20 anions, which in oxides usually puts it 0.2 to 0.7 eV under the highest, and with nitrogen can put it further. Its conduction edge passes over up to as many empty levels that are spread over fewer than ten atoms.", "notes_on_the_results": {"why_null": "Most of this design's stacks have no gap, so charge can cross their interfaces and pin the line-up. The mean barriers are left null, as are those of each stack with no gap."}, "run_times": ["r²SCAN and HSE06 on the channel in our DFT code, 2 runs (3 to 12 atoms): 22 to 28 s each on 16 vCPUs (AMD EPYC, Intel Xeon).", "melt, quench and vibrations of the glass with PET-MAD, 6 runs (92 atoms): 1,746 to 2,002 s each on 4 vCPUs (AMD EPYC).", "r²SCAN relaxation of the glass in our DFT code, 6 runs (92 atoms): 247 to 709 s each on 16 vCPUs (AMD EPYC, Intel Xeon).", "levels of the glass in our DFT code, once with HSE06 and twice with dielectric-dependent PBE0, 6 runs (92 atoms): 242 to 425 s each on 16 vCPUs (AMD EPYC).", "melt and quench of the film with PET-MAD, 16 runs (115 atoms): 1,530 to 2,993 s each on 4 vCPUs (AMD EPYC).", "relaxation of the sheet on the film with PET-MAD and D3, 16 runs (151 atoms): 333 to 704 s each on 4 vCPUs (AMD EPYC).", "r²SCAN+rVV10 relaxation of the stack in our DFT code, 16 runs (151 atoms): 85 to 222 s each on 16 vCPUs (AMD EPYC)."]}